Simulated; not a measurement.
{"step": "SiHCl3* → SiCl3* + H*", "covered_by": "CO*, 4 in the cell, or 3.6 a nm²", "face": "CoSi₂(111)", "about": "Part of a network of reactions for the thermal atomic layer deposition of CoSi2 on itself. The slab was cut from the crystal at rev-vdW-DF2's lattice (a = 5.349 Å), and is 10.7 Å thick, with its lowest 50% of atoms held and Si outermost. In rev-vdW-DF2 it had the lowest surface energy of 18 endings of 9 low-index faces that aren't polar, each in its smallest cell, at chemical potentials midway between those of the film's equilibria with its two neighbouring solids. In rev-vdW-DF2's tests of this slab with Cl, CO and an adatom, a finer k-mesh than the energies' moved an energy of adsorption by up to 0.02 eV (1.6%), a wider cell (where the site was the same) by 0.01 eV (1.2%), and more held layers by 0.09 eV (7.5%), where the percentages are of those energies' mean size.", "method": "Plane-wave PAW DFT in our DFT code. rev-vdW-DF2 made the structures and vibrations, from starts that learned potentials proposed, and r²SCAN+rVV10, optB88-vdW and RPBE are single points on those structures. optB88-vdW is close kin to rev-vdW-DF2, so their agreement shows little. RPBE has no dispersion, so it binds large fragments too weakly, to the slab and to each other. A star marks what is adsorbed. Energies are electronic, with no zero-point energy unless they say so. PET-MAD ran with D3 dispersion. The slab is Co36Si72, with its lowest 54 atoms held, in a cell of 1.12 nm² by 30 Å, with a dipole correction. Its k-mesh is 2×2 shifted for structures and 3×3 shifted for energies, which are extrapolated from a Gaussian smearing of 0.2 eV. Each energy had a search for lower electronic states. rev-vdW-DF2's also tested for a magnet, and the other methods have spin only where it found one. In a bond or a structure the slab's atoms are marked (s) and the layer's (l), and z is from the slab's highest atom under the layer alone. Atoms count as bonded within 1.22 times the sum of their covalent radii plus 0.1 Å, and hollows of different stacking aren't told apart. Wavenumbers are with the slab held still, so by the reduced mass the stretch of a bond to one of its atoms is too low, by up to about half where that atom is much the lighter. The layer is held still too, so the stretch of a heavy atom's bond to one of its light atoms can be several times too low. The layer's copies are spectators, and whatever the equation names is added to them. Every structure has that same count, which stay whole on the slab but are arranged anew, and its energy is taken against the layer alone, as its own search arranged it, which needn't be the lowest way. What is added can squeeze the spectators into the rest of a small cell, which can cost more than on a wide face at this coverage. Only a metal atom that is added, bare or in a complex, may bond to spectators, and not if one of its ligands is their like. Any other bond to one counts as another species, and so as another step. Whether such a layer would form, or last at a process's temperature, isn't tested here. Each reactant and product is at its lowest found, in a cell of its own with the whole layer. But SiHCl3* was sought by landing the free molecule, so a lower form may lie behind a barrier. A path may pass through such a form, and the values still count from the given one.", "the_layer_alone_in_rev-vdW-DF2": {"copies_by_their_bonds": {"C to 1 Co": 4}}, "search": "The learned potential PET-MAD began 18 scans and 40 guesses with the bonds half made, tried tops in 64 further arrangements of the spectators, and refined the lowest. DFT tried 3 of its lowest paths, and a lower one may exist. Moves between sites, of the spectators too, are taken to be faster than the step.", "known_errors": ["Against 15 barriers of small molecules on Ru, Rh, Ir and NiAl, derived from measurements (three are those of functionals that match molecular beams, one of them RPBE), the mean absolute error was 0.41 eV (46% of the mean size) in rev-vdW-DF2, 0.50 (55%) in r²SCAN+rVV10, 0.35 (39%) in optB88-vdW and 0.16 (18%) in RPBE. On average rev-vdW-DF2 put the 7 from the gas 0.56 eV (77%) too low, the 5 splittings on the surface 0.29 eV (31%) too low and the 3 recombinations 0.28 eV (22%) too high. In rev-vdW-DF2, 29 differences between them of over 0.2 eV (0.87 on average) were 58% off, and 86% had the right sign. So rev-vdW-DF2 missed our pass mark (0.2 eV and 25%, with differences under 50% off and 85% right in sign). RPBE met it. Trends between faces are barely tested. No measured case had a halogen, a precursor or a large ligand, or was on Mo or a silicide.", "That check is of clean faces. Among spectators only two values were checked, water's binding among O on Ru and CO's barrier to burning among O on Rh (with 0.44 of a layer, against the measured 0.5), and the mean absolute error was 0.18 eV (20% of the mean size) in rev-vdW-DF2, 0.33 (37%) in r²SCAN+rVV10, 0.18 (21%) in optB88-vdW and 0.27 (30%) in RPBE. These are too few for a pass.", "A lower arrangement may exist. A fragment that is no step's reactant has seldom had such a start.", "Of 161 random states and tops on covered faces, a search twice as long from another seed found one lower by over 0.1 eV for 29 (18%), by 1.12 eV at most, and only a higher one for 25. It found one for 1 of the 2 that had none.", "In 14 random cases with no spin in the narrower cells, VASP's r²SCAN+rVV10 gave the saddles' heights over their two ends within 0.008 eV of this program's on average (1.0% of their mean size), and 0.04 eV at worst."], "outcome": "The top is a saddle that was converged on DFT's forces, with a negative curvature along its mode. DFT relaxations from its two sides gave the structures before and after it. Those could stop at 0.05 eV/Å, so either may be a shelf and no true minimum.", "top_above_the_reactants_eV": {"covered": {"rev-vdW-DF2": 0.89, "r²SCAN+rVV10": 0.93, "optB88-vdW": 0.97, "RPBE": 0.95, "range": "0.08 eV, 9% of their mean size (0.08 eV without RPBE)"}, "clean": {"rev-vdW-DF2": 0.6, "r²SCAN+rVV10": 0.54, "optB88-vdW": 0.7, "RPBE": 0.72}}, "top_above_the_free_molecule_eV": {"covered": {"rev-vdW-DF2": 0.43, "r²SCAN+rVV10": 0.44, "optB88-vdW": 0.35, "RPBE": 1.3, "range": "0.95 eV, 151% of their mean size (0.09 eV without RPBE)", "signs": "agree"}, "clean": {"rev-vdW-DF2": 0.21, "r²SCAN+rVV10": 0.14, "optB88-vdW": 0.2, "RPBE": 0.95}}, "rise_of_the_top_from_the_clean_face_eV": {"rev-vdW-DF2": 0.21, "r²SCAN+rVV10": 0.3, "optB88-vdW": 0.15, "RPBE": 0.35, "range": "0.20 eV, 79% of their mean size (0.15 eV without RPBE)", "signs": "agree"}, "rates": {"about": "By transition-state theory, at kT/h over the highest in free energy of the top and the two sides, with no tunnelling, diffusion or count of equivalent paths. Where two fragments meet, a constant is per site, and is to be multiplied by both coverages. The adsorbate's atoms vibrate harmonically on a rigid slab, with imaginary modes and those under 50 cm⁻¹ raised to that, which understates the entropy of what is loosely bound. They leave out the layer's own vibrations and the entropy of its arrangements. The products apart have no energy here, so no rise to them is counted.", "°C": [200, 300, 400], "forward": {"rev-vdW-DF2_zero_point_change_to_the_top_eV": -0.09, "rev-vdW-DF2_prefactor_over_the_top_at_300_°C_per_s": "1.8e+12", "log10_rate_constant_per_s": {"rev-vdW-DF2": [3.7, 5.2, 6.3], "r²SCAN+rVV10": [3.3, 4.9, 6.0], "optB88-vdW": [2.8, 4.5, 5.7], "RPBE": [3.1, 4.7, 5.9], "range": [0.9, 0.7, 0.6], "range_without_RPBE": [0.9, 0.7, 0.6]}}, "from_the_gas": {"about": "Of an ideal gas that is trapped at every collision, and then either leaves or takes this step, on 15 sites a nm². It assumes a free way to where the path begins, which may be a ready hole in the layer, so the real chance may be orders of magnitude lower.", "collisions_per_site_and_s_at_10_Pa": [6900.0, 6300.0, 5800.0], "log10_chance_per_collision_if_the_way_in_is_free": {"rev-vdW-DF2": [-7.9, -7.1, -6.4], "r²SCAN+rVV10": [-8.0, -7.1, -6.5], "optB88-vdW": [-7.2, -6.4, -5.9], "RPBE": [-17.2, -14.7, -12.9], "range": [10.0, 8.3, 7.0], "range_without_RPBE": [0.8, 0.7, 0.6]}}}, "in_rev-vdW-DF2": {"apart": {"SiHCl3*": "it lies clear of the slab", "H*": "H to 1 Si"}, "along_the_path": {"before": {"eV_against_the_top_on_the_structures_mesh": -0.67, "parting_Si2–H3_Å": 1.48, "bonded": "it lies clear of the slab"}, "top": {"eV_against_the_top_on_the_structures_mesh": 0.0, "parting_Si2–H3_Å": 1.7, "bonded": "Si to 1 Si; H to 1 Si"}, "after": {"eV_against_the_top_on_the_structures_mesh": -1.17, "parting_Si2–H3_Å": 2.99, "bonded": "Si to 1 Si; H to 1 Co and 1 Si"}}, "at_the_top": {"bonds_to_the_slab_Å": {"Si2–Si(s)": [2.8], "H3–Si(s)": [1.72]}, "own_bonds_Å": {"Cl1–Si2": 2.05, "Si2–H3": 1.7, "Si2–Cl4": 2.06, "Si2–Cl5": 2.06}, "bader_charge_e": -0.26, "bader_charges_e": {"Cl1": -0.71, "Si2": 2.42, "H3": -0.55, "Cl4": -0.71, "Cl5": -0.71}, "work_function_eV": {"the_layer_alone": 5.38, "with_it": 5.3}, "wavenumbers_cm-1": "556i 19 23 33 71 89 113 165 171 313 553 557 574 695 1281", "to_the_nearest_spectators_Å": ["Cl1–O(l) 3.26", "Cl4–O(l) 4.02", "Cl5–O(l) 4.03"], "structure_Å": "Cl1 0.00 0.00 3.35; Si2 -1.69 0.97 2.71; H3 -2.31 1.33 1.17; Cl4 -1.66 2.90 3.42; Cl5 -3.34 -0.03 3.41; Si(s) -1.25 0.72 -0.04; O(l) 2.75 -1.59 2.63; O(l) -4.95 5.07 2.65; O(l) -6.87 1.75 2.65"}}, "notes": ["In RPBE the reactant lies above the free molecule at this structure, so barriers and rates from that state mean little there."], "run_times": ["a search for a fragment's layers with the learned potential PET-MAD (144 atoms): 5,457 s on 16 vCPUs (AMD EPYC).", "anneals by molecular dynamics, and relaxations with a learned potential, and not DFT (116 atoms): 148 s on one shared H100.", "relaxations with a learned potential, and not DFT (116 atoms): 1 s on one shared H100.", "rev-vdW-DF2 relaxation of a slab in our DFT code, 4 runs (116 atoms): 86 to 134 s each on 16 vCPUs (AMD EPYC).", "rev-vdW-DF2 single point on a slab in our DFT code, with a search for lower electronic states, 4 runs (116 to 121 atoms): 44 to 869 s each on 16 vCPUs (AMD EPYC, Intel Xeon).", "a search for a fragment's poses with the learned potential PET-MAD (113 atoms): 475 s on 16 vCPUs (AMD EPYC).", "a search for a step's saddles with the learned potential PET-MAD, 2 runs (113 to 121 atoms): 3,967 to 5,289 s each on 16 vCPUs (AMD EPYC, Intel Xeon).", "a search for a fragment's poses among spectators with the learned potential PET-MAD (121 atoms): 378 s on 16 vCPUs (Intel Xeon).", "rev-vdW-DF2 search for a saddle and its ends in our DFT code, with the learned potential PET-MAD choosing the steps (121 atoms): 1,324 s on 16 vCPUs (AMD EPYC).", "r²SCAN+rVV10 single point on a slab in our DFT code, with a search for lower electronic states, 2 runs (116 to 121 atoms): 679 to 807 s each on 16 vCPUs (Intel Xeon).", "optB88-vdW single point on a slab in our DFT code, with a search for lower electronic states, 2 runs (116 to 121 atoms): 160 to 196 s each on 16 vCPUs (AMD EPYC, Intel Xeon).", "RPBE single point on a slab in our DFT code, with a search for lower electronic states, 2 runs (116 to 121 atoms): 39 to 76 s each on 16 vCPUs (AMD EPYC, Intel Xeon).", "rev-vdW-DF2 force constants of an adsorbate by finite differences in our DFT code (121 atoms): 560 s on 16 vCPUs (AMD EPYC)."]}